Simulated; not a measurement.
{"series": "MoOCl3* + B* → MoOCl2* + BCl* on Mo(110)", "what_changes": "the layer that covers the face", "about": "These values are gathered from the members' own records, and the series may have further members that aren't given here. A pair of members is compared in the methods that have both. The methods disagree on it if two put it in opposite orders, each by more than any stated margin, and it's otherwise too close to tell if one is within that margin. Signs are counted likewise. A percentage is null where the mean size is within the margin. Agreement between methods doesn't show that they're right.", "quantities": [{"quantity": "the top above the reactants, in eV", "methods_and_checks": ["Plane-wave PAW DFT. rev-vdW-DF2 made the structures and vibrations, from starts that learned potentials proposed, and r²SCAN+rVV10, optB88-vdW and RPBE are single points on those structures. optB88-vdW is close kin to rev-vdW-DF2, so their agreement shows little. RPBE has no dispersion, so it binds large fragments too weakly, to the slab and to each other. A star marks what is adsorbed. Energies are electronic, with no zero-point energy unless they say so. PET-MAD ran with D3 dispersion. A covered cell keeps its whole layer, and no barrier to getting through that is counted. Against 15 barriers of small molecules on Ru, Rh, Ir and NiAl, derived from measurements (three are those of functionals that match molecular beams, one of them RPBE), the mean absolute error was 0.41 eV (46% of the mean size) in rev-vdW-DF2, 0.50 (55%) in r²SCAN+rVV10, 0.35 (39%) in optB88-vdW and 0.16 (18%) in RPBE. On average rev-vdW-DF2 put the 7 from the gas 0.56 eV (77%) too low, the 5 splittings on the surface 0.29 eV (31%) too low and the 3 recombinations 0.28 eV (22%) too high. In rev-vdW-DF2, 29 differences between them of over 0.2 eV (0.87 on average) were 58% off, and 86% had the right sign. So rev-vdW-DF2 missed our pass mark (0.2 eV and 25%, with differences under 50% off and 85% right in sign). RPBE met it. Trends between faces are barely tested. No measured case had a halogen, a precursor or a large ligand, or was on Mo or a silicide. That check is of clean faces. Among spectators only two values were checked, water's binding among O on Ru and CO's barrier to burning among O on Rh (with 0.44 of a layer, against the measured 0.5), and the mean absolute error was 0.18 eV (20% of the mean size) in rev-vdW-DF2, 0.33 (37%) in r²SCAN+rVV10, 0.18 (21%) in optB88-vdW and 0.27 (30%) in RPBE. These are too few for a pass."], "members": [{"member": "none", "note": "On the lowest proposed path DFT couldn't converge this step's saddle, so the barrier is only an estimate, which may be too high or too low.", "rev-vdW-DF2": 1.13, "r²SCAN+rVV10": 1.31, "optB88-vdW": 1.14, "RPBE": 1.08}, {"member": "B*, 26 in the cell, or 23.2 a nm²", "note": "Its own record lists doubts.", "rev-vdW-DF2": 0.88, "r²SCAN+rVV10": 1.14, "optB88-vdW": 0.81, "RPBE": 0.88}], "agreement": {"margin": 0.05, "all methods but RPBE": {"on_each_member's_sign": {"agree": 2, "disagree": 0}, "on_each_pair's_order": {"agree": 1, "disagree": 0}}, "all methods": {"on_each_member's_sign": {"agree": 2, "disagree": 0}, "on_each_pair's_order": {"agree": 1, "disagree": 0}}, "r²SCAN+rVV10 against rev-vdW-DF2": {"on_each_member's_sign": {"agree": 2, "disagree": 0}, "on_each_pair's_order": {"agree": 1, "disagree": 0}, "mean_difference": 0.22, "mean_absolute_difference_as_percent_of_the_mean_size": 21.9, "mean_absolute_difference_in_changes_between_members_as_percent_of_their_mean_size": 32.0}, "optB88-vdW against rev-vdW-DF2": {"on_each_member's_sign": {"agree": 2, "disagree": 0}, "on_each_pair's_order": {"agree": 1, "disagree": 0}, "mean_difference": -0.03, "mean_absolute_difference_as_percent_of_the_mean_size": 4.0, "mean_absolute_difference_in_changes_between_members_as_percent_of_their_mean_size": 32.0}, "RPBE against rev-vdW-DF2": {"on_each_member's_sign": {"agree": 2, "disagree": 0}, "on_each_pair's_order": {"agree": 1, "disagree": 0}, "mean_difference": -0.025, "mean_absolute_difference_as_percent_of_the_mean_size": 2.5, "mean_absolute_difference_in_changes_between_members_as_percent_of_their_mean_size": 20.0}}}]}